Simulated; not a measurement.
{"formula": "K2CeCl8", "space_group": "C2/m", "property": "spin–orbit splittings at the band edges", "method": {"name": "r²SCAN with spin–orbit coupling", "program": "dft", "known_error": "In our tests on 11 semiconductors with no atom heavier than tellurium, r²SCAN's split-off energies were typically 5% under the measured ones (in Carrier and Wei, arXiv:cond-mat/0403409), while its gaps are usually too narrow, and its spin splittings have had only one test against measurement (Sakano et al., arXiv:1205.3005)."}, "notes": ["The bands, and so the gap, were made self-consistent with spin–orbit coupling, with no atom moved.", "The crystal has an inversion, which with time reversal keeps every level twofold, so no band's spins are split.", "Coordinates of k are in the reciprocal axes of the conventional cell.", "The remaining notes are on the crystal's structure and ground state.", "The gap of a halide in r²SCAN+rVV10 is typically 25 to 35% too narrow, by our tests."], "structure": {"cell": {"a": 11.24, "b": 9.077, "c": 7.869, "beta": 115.58}, "sites": [["K", "4i", 0.2648, 0, 0.6207], ["Ce", "2a", 0, 0, 0], ["Cl", "4i", 0.2286, 0, 0.9836], ["Cl", "4i", 0.4248, 0, 0.3658], ["Cl", "8j", 0.0889, 0.197, 0.2714]], "relaxed_in": "r²SCAN+rVV10", "starting_structure": "a calculated one from the Alexandria database"}, "values": {"r²SCAN_gap_without_the_coupling_eV": 1.54, "r²SCAN_gap_with_the_coupling_eV": 1.46, "valence_top_at": "zone-boundary point k = (0, 0, 0.5)", "conduction_bottom_at": "near k = (0, 0.67, 0)", "valence_spin_splitting_meV": 0, "valence_spin_splitting_coefficient_α_eV_Å": 0, "conduction_spin_splitting_meV": 0, "conduction_spin_splitting_coefficient_α_eV_Å": 0}, "ground_state": {"method": "r²SCAN+rVV10", "program": "dft", "energy_above_hull_meV_per_atom": 39, "magnetic_order": "none"}, "notes_on_the_results": {"notes": ["Without the coupling, neither edge is a threefold level that lies clear of the other bands, so no split-off energy is given."]}, "run_times": {"this_property": ["r²SCAN single point, 2 runs (11 atoms): 11 s (36 k-points) and 24 s (100 k-points) on 4 vCPUs (Intel Xeon).", "r²SCAN single point with band energies (11 atoms, 36 k-points, bands at 63 k-points): 10 s on 16 vCPUs (Intel Xeon).", "r²SCAN single point with band energies (11 atoms, 36 k-points, bands at 21 k-points): 18 s on 4 vCPUs (Intel Xeon).", "r²SCAN+SOC single point with band energies (11 atoms, 36 k-points, with a search for the band edges over many further k-points): 16 s on 16 vCPUs (Intel Xeon).", "Together these used 10 vCPU-minutes."]}}